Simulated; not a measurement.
{"formula": "MnSc3O7", "space_group": "P2_1", "property": "band gap", "method": {"name": "HSE06, without phonons or spin–orbit coupling", "program": "dft", "known_error": "In our tests on 44 magnetic insulators of 3d metals, HSE06 missed the measured gap, mostly an edge of absorption, by 0.7 eV on average, and was usually too wide."}, "notes": ["Whether the gap is direct is judged in the zone of the magnetic cell, which is twice as large as the crystal's primitive cell and folds its bands.", "The remaining notes are on the crystal's structure and ground state.", "r²SCAN+U can choose the wrong magnetic order, or give one to a crystal that really has none."], "caution": "The crystal's structure or ground state is in some doubt; see the notes after the results.", "structure": {"cell": {"a": 5.952, "b": 6.881, "c": 6.101, "beta": 110.21}, "sites": [["Mn", "2a", 0.0017, 0, 0.4949], ["Sc", "2a", 0.0029, 0.2623, 0.9621], ["Sc", "2a", 0.4576, 0.7422, 0.5143], ["Sc", "2a", 0.4694, 0.0131, 0.9521], ["O", "2a", 0.0751, 0.7507, 0.4231], ["O", "2a", 0.0813, 0.9719, 0.8251], ["O", "2a", 0.0973, 0.542, 0.8365], ["O", "2a", 0.3127, 0.4504, 0.5408], ["O", "2a", 0.3323, 0.0326, 0.5782], ["O", "2a", 0.3745, 0.2487, 0.1307], ["O", "2a", 0.3832, 0.7866, 0.1568]], "relaxed_in": "r²SCAN+U (U = 1.7 eV on Mn)", "starting_structure": "a calculated one from the Alexandria database"}, "values": {"band_gap_eV": 1.74, "gap_type": "indirect", "least_direct_gap_eV": 1.78, "sizes_of_the_largest_moments_within_atomic_spheres_μB": {"Mn": 2.58, "O": 0.51}}, "ground_state": {"method": "r²SCAN+U", "program": "dft", "energy_above_hull_meV_per_atom": 97, "band_gap_eV": 0.65, "magnetic_order": "antiferromagnetic"}, "notes_on_the_results": {"notes": ["The remaining notes are on the crystal's structure and ground state.", "The crystal's relaxation began in space group C222_1 with 22 atoms in the primitive cell, and didn't keep that symmetry.", "Against the structure on which the magnetic orders were first compared, the lowest one's relaxation strains the crystal by up to 1.8% and shifts atoms by up to 0.26 Å."]}, "run_times": {"this_property": ["HSE06 single point with band energies (44 atoms, 16 k-points, bands at 5 k-points, spin-polarised): 87 s on 32 vCPUs (AMD EPYC)."]}}